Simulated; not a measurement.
{"formula": "Ra2InRuO6", "space_group": "Fm-3m", "property": "Mössbauer parameters", "of": {"nucleus": "99Ru"}, "method": {"name": "r²SCAN", "program": "dft", "known_error": "In our tests its isomer shifts missed 11 measured ones by 0.06 mm/s on average, of a range of 1.9."}, "notes": ["The parameters are for atoms at rest. Velocities are for the γ ray of 89.4 keV. The coupling is eQVzz, for the excited level's tabulated quadrupole moment Q of +231 mb (Stone, IAEA, INDC(NDS)-0833, 2021).", "The hyperfine field rests on the calculated magnetic order, leaves out its orbital and dipolar parts, which can be as large, and isn't given as a value. In our tests on two oxides, with parallel spins, it was 0.9 and 2.9 times the measured one.", "The isomer shift is against Ru metal, from the density at the nucleus by a straight line that is fitted to the measured shifts of 11 sites. Four of those are complex ions, which we calculated in salts of our own choice. We haven't compared this nucleus's calculated couplings with measured ones.", "Spin–orbit coupling is left out, which can move the gradients at and beside In. In our tests it moved some heavy elements' by next to nothing, and Bi's in Bi₂Se₃ by over half.", "The gradients are those of the magnetic state, whose order, uneven filling of the orbitals or slight distortion can give a site a gradient or an asymmetry that the structure's symmetry forbids.", "The gradient at Ru depends on how its open d shell is filled, which spin–orbit coupling, left out here, can change. In our tests on four salts of Fe with nearly degenerate d orbitals, the splittings were mostly 1.6 to 3 times too large.", "The remaining notes are on the crystal's structure and ground state.", "Nearly all the compounds of Ra from which the hull is built are copies of like elements' compounds, so a missing competing phase is likelier than usual.", "The magnetic orders were compared without spin–orbit coupling, which is strong on Ru, and can change which is lowest.", "r²SCAN can choose the wrong magnetic order, or give one to a crystal that really has none."], "caution": "The crystal's structure or ground state is in some doubt; see the notes after the results.", "values": {"sites": {"Ru": {"isomer_shift_mm_per_s": -0.04, "quadrupole_coupling_mm_per_s": 0.0, "Vzz_1e21_V_per_m2": 0.028, "asymmetry": 0, "Vzz_axis": "along ⟨100⟩ (towards a neighbouring O)", "contact_hyperfine_field_T": null}}}, "structure": {"cell": {"a": 8.313}, "sites": [["Ra", "8c", 0.25, 0.25, 0.25], ["In", "4a", 0, 0, 0], ["Ru", "4b", 0.5, 0.5, 0.5], ["O", "24e", 0.2621, 0, 0]], "relaxed_in": "r²SCAN", "starting_structure": "a guess, made by putting other elements into another crystal's structure, with its cell estimated from like compounds, by learned potentials and a fit to DFT's volumes"}, "ground_state": {"method": "r²SCAN", "program": "dft", "energy_above_hull_meV_per_atom": 0, "magnetic_order": "antiferromagnetic"}, "notes_on_the_results": {"notes": ["At Ru the calculation gives a contact hyperfine field of size 48.1 T.", "By Löwdin's projections, Ru's d orbitals hold 5.98 electrons, and dxy + dx²−y² − (dxz + dyz)/2 − dz² is 0.00, with z along the axis of Vzz. These counts move charge from anions to cations, so they compare only between sites with like neighbours, and to about 0.03 electron. A positive imbalance makes Vzz more positive, but uneven p orbitals, which aren't counted, often outweigh it.", "The structure's symmetry would allow no gradient at Ru, but the magnetic order, or a distortion too slight to be shown, breaks that symmetry.", "The remaining notes are on the crystal's structure and ground state.", "Without a U, the gap in r²SCAN of a compound with moments on an open d shell can be several times too narrow."]}, "run_times": {"this_property": ["r²SCAN single point with electric field gradients (20 atoms, 150 k-points, spin-polarised): 17 s on 16 vCPUs (Intel Xeon).", "r²SCAN single point (20 atoms, 150 k-points, spin-polarised): 16 s on 16 vCPUs (Intel Xeon).", "Together these used 8.8 vCPU-minutes."]}}